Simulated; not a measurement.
{"material": "amorphous Hf₀.₆Si₀.₄O₂ on GaSb", "family": "amorphous insulators on silicon, germanium and other cubic channels", "design": {"channel": "GaSb", "host": "Hf", "guest": "Si", "share": 0.4, "nitrogen": 0}, "what": "one periodic stack of amorphous Hf₀.₆Si₀.₄O₂ and GaSb(001), with two interfaces", "formula": "Ga48Hf32O118Sb40Si21", "method": "A stack is periodic, with two abrupt interfaces on GaSb(001), and has no native oxide, interlayer, hydrogen or fixed charge. Both of the channel's faces end in Ga. The insulator has just enough extra anions to take the electrons of the faces' cut bonds. The insulator was melted and quenched between the faces by the learned potential PET-MAD, with every mass set to 25 u, under restraints that keep the channel whole, its back bonds free of anions, the anions apart and the film unpolarised. Then r²SCAN relaxed it for up to about eight steps at one k-point, with the channel's inner planes held, and lined up the two sides by the potentials at their atoms. The insulator's edges are medians over 6 cells of the glass alone, which PET-MAD quenched and r²SCAN relaxed. They are from PBE0 with 1/ε∞ of exact exchange, in one snapshot of PET-MAD's zero-point and 300 K vibrations. The channel's edges are HSE06's at r²SCAN's lattice, with the valence edge raised as spin–orbit coupling raises r²SCAN's. The code is our DFT code, but for the channel's lattice and spin–orbit shift and the glass's ε∞, which are VASP's.", "check_against_measurements": {"summary": "This method failed its check, against internal photoemission from one group on 12 channels and photoemission from seven groups on silicon. Between channels, a change in the insulator's conduction edge over the channel's valence edge was 0.68 eV off (root mean square), where 0.5 was allowed and predicting no change gives 0.70. A change of insulator was 0.69 eV off for electrons, against 0.64, and 0.87 for holes, against 0.92. Without silica, both were about twice as far off as predicting no change. Against internal photoemission, the conduction edges of insulators other than silica lay 0.5 eV too low on silicon, on average, and 0.5 eV too high on germanium. Barriers for holes were 0.7 eV too high on average, and Al₂O₃'s and HfO₂'s on silicon 0.9 to 2.3 eV too high. Nine of the alloy channels weren't compared, SiGe among them. The channel's gap, which the barrier for electrons subtracts, is unchecked, as are the density, the permittivity and the bonds.", "properties": {}}, "caveats": ["The potential feels no long-range field, and it sets where the ions near the interface end up, and so the interface's dipole. Melting eight pairs again in r²SCAN moved their mean barriers by up to 0.7 eV, and the standard errors leave that out.", "A stack has a gap if r²SCAN gives it over 0.3 eV at its one k-point. The others are averaged in, and the mean is unsound if they are the majority.", "By our own rule, a cell is partly crystallised if its cations' strongest Bragg peak is over half a perfect crystal's. Glassy ones have 0.15 to 0.4 of it, and some lie between.", "The hybrid's gaps of these glasses can miss those of real films by about 2 eV either way. Silica's is 9.9 eV against a measured 8.9 (Afanas'ev and Stesmans, 2000)."], "this_stack": {"electron_barrier_ev": 2.963, "hole_barrier_ev": 3.893, "r2scan_gap_at_one_k_point_ev": 1.138}, "mean_of_all_stacks": {"electron_barrier_ev": 2.947, "hole_barrier_ev": 3.909, "percent_with_a_gap": 100.0}, "partly_crystallised": false, "strongest_bragg_peak_of_the_cations": 0.177, "mean_atom_of_the_channel_faces": {"bonds_to_insulator_anions": 2.0, "bonds_to_insulator_cations": 0.0, "bonds_along_the_face": 0.0, "share_with_under_four_bonds": 0.125}, "largest_force_left_ev_angstrom": 0.125, "quench_ps": 13.8, "structure_from_learned_potential": {"lattice_angstrom": [[12.272, 0.0, 0.0], [0.0, 12.272, 0.0], [0.0, 0.0, 34.231]], "sites_fractional": [["Ga", 0.0264, 0.0168, 0.45], ["Ga", 0.2913, 0.2719, 0.4478], ["Ga", 0.975, 0.4639, 0.4423], ["Ga", 0.2607, 0.7523, 0.4517], ["Ga", 0.464, 0.948, 0.4424], ["Ga", 0.763, 0.2653, 0.4469], ["Ga", 0.4959, 0.4825, 0.4538], ["Ga", 0.7044, 0.7296, 0.4451], ["Sb", 0.1349, 0.3696, 0.4026], ["Sb", 0.3825, 0.1205, 0.4036], ["Sb", 0.1301, 0.873, 0.4059], ["Sb", 0.3762, 0.6171, 0.4068], ["Sb", 0.6265, 0.3775, 0.4042], ["Sb", 0.8794, 0.1221, 0.4058], ["Sb", 0.6176, 0.8683, 0.397], ["Sb", 0.8709, 0.6273, 0.4073], ["Ga", 0.0026, 0.2484, 0.3591], ["Ga", 0.2502, 0.0018, 0.3593], ["Ga", 0.9995, 0.7504, 0.3608], ["Ga", 0.2503, 0.5022, 0.359], ["Ga", 0.5041, 0.2489, 0.3594], ["Ga", 0.7528, 0.0014, 0.3587], ["Ga", 0.4908, 0.7387, 0.3572], ["Ga", 0.7504, 0.5029, 0.3595], ["Sb", 0.125, 0.125, 0.3137], ["Sb", 0.375, 0.375, 0.3137], ["Sb", 0.125, 0.625, 0.3137], ["Sb", 0.375, 0.875, 0.3137], ["Sb", 0.625, 0.125, 0.3137], ["Sb", 0.875, 0.375, 0.3137], ["Sb", 0.625, 0.625, 0.3137], ["Sb", 0.875, 0.875, 0.3137], ["Ga", 0.0, 0.0, 0.2689], ["Ga", 0.25, 0.25, 0.2689], ["Ga", 0.0, 0.5, 0.2689], ["Ga", 0.25, 0.75, 0.2689], ["Ga", 0.5, 0.0, 0.2689], ["Ga", 0.75, 0.25, 0.2689], ["Ga", 0.5, 0.5, 0.2689], ["Ga", 0.75, 0.75, 0.2689], ["Sb", 0.125, 0.375, 0.2241], ["Sb", 0.375, 0.125, 0.2241], ["Sb", 0.125, 0.875, 0.2241], ["Sb", 0.375, 0.625, 0.2241], ["Sb", 0.625, 0.375, 0.2241], ["Sb", 0.875, 0.125, 0.2241], ["Sb", 0.625, 0.875, 0.2241], ["Sb", 0.875, 0.625, 0.2241], ["Ga", 0.0, 0.25, 0.1793], ["Ga", 0.25, 0.0, 0.1793], ["Ga", 0.0, 0.75, 0.1793], ["Ga", 0.25, 0.5, 0.1793], ["Ga", 0.5, 0.25, 0.1793], ["Ga", 0.75, 0.0, 0.1793], ["Ga", 0.5, 0.75, 0.1793], ["Ga", 0.75, 0.5, 0.1793], ["Sb", 0.125, 0.125, 0.1344], ["Sb", 0.375, 0.375, 0.1344], ["Sb", 0.125, 0.625, 0.1344], ["Sb", 0.375, 0.875, 0.1344], ["Sb", 0.625, 0.125, 0.1344], ["Sb", 0.875, 0.375, 0.1344], ["Sb", 0.625, 0.625, 0.1344], ["Sb", 0.875, 0.875, 0.1344], ["Ga", 0.0042, 0.9995, 0.0901], ["Ga", 0.2541, 0.2443, 0.0938], ["Ga", 0.993, 0.5065, 0.0889], ["Ga", 0.2452, 0.7525, 0.0885], ["Ga", 0.4987, 0.0014, 0.0891], ["Ga", 0.7464, 0.2591, 0.0878], ["Ga", 0.5067, 0.4951, 0.0869], ["Ga", 0.7447, 0.7542, 0.0906], ["Sb", 0.1223, 0.3595, 0.0524], ["Sb", 0.3719, 0.1287, 0.0473], ["Sb", 0.1285, 0.884, 0.0429], ["Sb", 0.369, 0.6202, 0.0436], ["Sb", 0.6411, 0.3912, 0.0383], ["Sb", 0.8868, 0.1338, 0.0477], ["Sb", 0.6224, 0.8753, 0.0441], ["Sb", 0.8727, 0.6456, 0.0444], ["Ga", 0.0476, 0.2142, 0.0011], ["Ga", 0.2608, 0.0059, 0.9976], ["Ga", 0.9703, 0.7976, 0.0001], ["Ga", 0.2227, 0.4941, 0.0078], ["Ga", 0.4995, 0.2548, 0.0068], ["Ga", 0.7749, 0.9918, 0.0084], ["Ga", 0.4711, 0.7684, 0.002], ["Ga", 0.7735, 0.5378, 0.9884], ["O", 0.3747, 0.8802, 0.9877], ["O", 0.5237, 0.6089, 0.7525], ["Hf", 0.3679, 0.4105, 0.5289], ["O", 0.7967, 0.9082, 0.8151], ["Hf", 0.5404, 0.973, 0.6067], ["Hf", 0.1802, 0.1051, 0.5264], ["O", 0.201, 0.4778, 0.7007], ["Si", 0.7445, 0.1374, 0.5219], ["O", 0.2376, 0.6193, 0.8711], ["Si", 0.6517, 0.9168, 0.5134], ["O", 0.6169, 0.6183, 0.4626], ["O", 0.5479, 0.8361, 0.6486], ["Si", 0.1398, 0.5555, 0.5053], ["O", 0.3769, 0.3306, 0.8938], ["O", 0.1337, 0.1065, 0.9791], ["Hf", 0.8081, 0.9693, 0.7607], ["O", 0.4957, 0.9092, 0.7197], ["Si", 0.2682, 0.5893, 0.6884], ["O", 0.3884, 0.8796, 0.5909], ["O", 0.0484, 0.1321, 0.8011], ["O", 0.4037, 0.8116, 0.791], ["O", 0.5671, 0.133, 0.9874], ["O", 0.8686, 0.1863, 0.5229], ["Si", 0.9389, 0.4077, 0.818], ["O", 0.1333, 0.0487, 0.5873], ["O", 0.8913, 0.1157, 0.6097], ["O", 0.165, 0.664, 0.4798], ["O", 0.9771, 0.1326, 0.9138], ["O", 0.2078, 0.7992, 0.8308], ["Hf", 0.4005, 0.8841, 0.9291], ["O", 0.3231, 0.5308, 0.5769], ["O", 0.5132, 0.476, 0.9249], ["Hf", 0.6138, 0.112, 0.9343], ["O", 0.9412, 0.3056, 0.8473], ["Hf", 0.5218, 0.3598, 0.7108], ["O", 0.9244, 0.5934, 0.7598], ["O", 0.8416, 0.1315, 0.7568], ["Hf", 0.4164, 0.9014, 0.5304], ["O", 0.7184, 0.6058, 0.7712], ["O", 0.6576, 0.0242, 0.7597], ["O", 0.4194, 0.3271, 0.9694], ["O", 0.7479, 0.0057, 0.5095], ["Si", 0.7126, 0.6217, 0.6008], ["O", 0.1224, 0.0211, 0.8632], ["O", 0.1417, 0.6325, 0.7785], ["O", 0.2022, 0.8424, 0.7312], ["O", 0.859, 0.6922, 0.8227], ["Si", 0.2763, 0.2751, 0.8724], ["O", 0.8267, 0.4761, 0.8162], ["Hf", 0.2689, 0.341, 0.738], ["O", 0.7612, 0.0716, 0.9621], ["Si", 0.077, 0.799, 0.9215], ["O", 0.904, 0.4764, 0.9756], ["O", 0.4846, 0.7372, 0.9477], ["O", 0.3509, 0.7974, 0.6783], ["O", 0.1846, 0.2187, 0.9024], ["O", 0.6268, 0.7794, 0.8823], ["O", 0.4599, 0.7455, 0.527], ["O", 0.4213, 0.9925, 0.6552], ["Hf", 0.0313, 0.2893, 0.8948], ["O", 0.3441, 0.2056, 0.6186], ["O", 0.1188, 0.2806, 0.72], ["Hf", 0.3986, 0.1542, 0.6684], ["O", 0.546, 0.4218, 0.6606], ["O", 0.0291, 0.4829, 0.4932], ["O", 0.6848, 0.7977, 0.4953], ["O", 0.1489, 0.5272, 0.6226], ["Hf", 0.0339, 0.1688, 0.6007], ["O", 0.5488, 0.1392, 0.6246], ["O", 0.1779, 0.8918, 0.6513], ["O", 0.8759, 0.9059, 0.9788], ["O", 0.8857, 0.35, 0.4643], ["O", 0.5558, 0.9265, 0.8341], ["O", 0.3828, 0.7923, 0.876], ["Si", 0.2196, 0.8123, 0.6855], ["Hf", 0.2509, 0.7548, 0.7768], ["O", 0.2137, 0.7288, 0.5914], ["O", 0.0342, 0.4974, 0.8237], ["O", 0.367, 0.3085, 0.6922], ["Hf", 0.5124, 0.9363, 0.776], ["O", 0.5292, 0.1896, 0.7063], ["O", 0.5666, 0.259, 0.9174], ["O", 0.6576, 0.7317, 0.7097], ["O", 0.5804, 0.5975, 0.606], ["Hf", 0.6818, 0.175, 0.7288], ["Hf", 0.9887, 0.2016, 0.756], ["O", 0.2498, 0.1177, 0.691], ["O", 0.5209, 0.9828, 0.92], ["O", 0.3985, 0.3607, 0.4695], ["O", 0.2117, 0.8024, 0.913], ["Si", 0.254, 0.7484, 0.8709], ["O", 0.1198, 0.5822, 0.5509], ["Si", 0.3166, 0.1196, 0.8009], ["Hf", 0.5117, 0.7518, 0.8367], ["Hf", 0.4644, 0.4974, 0.6187], ["O", 0.1252, 0.5081, 0.9694], ["O", 0.9923, 0.478, 0.6958], ["O", 0.9585, 0.368, 0.6187], ["O", 0.0135, 0.4444, 0.9075], ["O", 0.2259, 0.022, 0.7973], ["O", 0.534, 0.6093, 0.8588], ["O", 0.7914, 0.5205, 0.6136], ["O", 0.3611, 0.564, 0.6576], ["Hf", 0.9358, 0.8191, 0.8408], ["O", 0.4765, 0.3764, 0.5772], ["O", 0.2125, 0.179, 0.4776], ["O", 0.6858, 0.2052, 0.4869], ["Si", 0.4515, 0.8786, 0.6776], ["O", 0.2908, 0.2174, 0.7713], ["Hf", 0.5846, 0.651, 0.5195], ["O", 0.6937, 0.9753, 0.6322], ["O", 0.0327, 0.755, 0.8804], ["O", 0.7324, 0.0514, 0.8923], ["Hf", 0.0775, 0.4172, 0.6553], ["Si", 0.4046, 0.5656, 0.7614], ["O", 0.3561, 0.8662, 0.4697], ["O", 0.0733, 0.2385, 0.5486], ["O", 0.1796, 0.6849, 0.6801], ["O", 0.7507, 0.7248, 0.6275], ["Hf", 0.7101, 0.8326, 0.6671], ["O", 0.7513, 0.1645, 0.6803], ["Si", 0.8355, 0.4009, 0.6017], ["Si", 0.1046, 0.0188, 0.8167], ["O", 0.7019, 0.5991, 0.9483], ["Hf", 0.8759, 0.0035, 0.9262], ["O", 0.4962, 0.5095, 0.509], ["Hf", 0.2293, 0.8892, 0.5953], ["Si", 0.0156, 0.446, 0.955], ["Si", 0.1319, 0.1699, 0.691], ["O", 0.1911, 0.4313, 0.7763], ["O", 0.6002, 0.8961, 0.5566], ["O", 0.5391, 0.961, 0.4907], ["O", 0.105, 0.2346, 0.6495], ["O", 0.3154, 0.1758, 0.8444], ["Hf", 0.5735, 0.6237, 0.9157], ["O", 0.7143, 0.6393, 0.5539], ["O", 0.6805, 0.143, 0.563], ["O", 0.8597, 0.4022, 0.5545], ["Hf", 0.7349, 0.148, 0.6223], ["O", 0.6101, 0.7821, 0.7848], ["O", 0.6581, 0.3286, 0.7401], ["O", 0.0389, 0.7323, 0.9588], ["Hf", 0.9501, 0.3241, 0.5195], ["O", 0.3233, 0.6302, 0.7309], ["O", 0.4583, 0.0529, 0.5595], ["O", 0.4308, 0.0683, 0.7887], ["O", 0.2834, 0.0033, 0.9397], ["O", 0.8071, 0.8974, 0.7109], ["Hf", 0.1402, 0.0602, 0.9193], ["O", 0.0267, 0.3085, 0.9584], ["O", 0.9678, 0.3624, 0.7727], ["O", 0.0323, 0.1042, 0.7104], ["Hf", 0.1949, 0.5198, 0.8271], ["Hf", 0.0541, 0.5101, 0.7491], ["O", 0.2367, 0.468, 0.5031], ["O", 0.752, 0.3084, 0.6143], ["Si", 0.8323, 0.5934, 0.793], ["O", 0.0199, 0.9212, 0.8044], ["O", 0.1967, 0.3683, 0.8546], ["O", 0.2582, 0.9558, 0.5368], ["O", 0.3471, 0.595, 0.8024], ["Hf", 0.6947, 0.9166, 0.8628], ["O", 0.0582, 0.0334, 0.5], ["Si", 0.2059, 0.5957, 0.5867], ["O", 0.8532, 0.8816, 0.8872], ["O", 0.412, 0.4362, 0.7504], ["Si", 0.6313, 0.6868, 0.7522], ["Hf", 0.4536, 0.2081, 0.578], ["O", 0.334, 0.2513, 0.5396], ["Si", 0.4724, 0.3508, 0.9266], ["O", 0.041, 0.9278, 0.929]]}, "structure_after_r2scan": {"lattice_angstrom": [[12.272, 0.0, 0.0], [0.0, 12.272, 0.0], [0.0, 0.0, 34.231]], "sites_fractional": [["Ga", 0.0088, 0.005, 0.4413], ["Ga", 0.3078, 0.2658, 0.4589], ["Ga", 0.9777, 0.4628, 0.4412], ["Ga", 0.2586, 0.7513, 0.4511], ["Ga", 0.4608, 0.9504, 0.4418], ["Ga", 0.7602, 0.2702, 0.4443], ["Ga", 0.5045, 0.4962, 0.4513], ["Ga", 0.7096, 0.7361, 0.4432], ["Sb", 0.1387, 0.3622, 0.4057], ["Sb", 0.3824, 0.1247, 0.4058], ["Sb", 0.131, 0.8688, 0.4032], ["Sb", 0.3762, 0.6205, 0.4061], ["Sb", 0.6273, 0.3837, 0.402], ["Sb", 0.8724, 0.1264, 0.4026], ["Sb", 0.6154, 0.8715, 0.3966], ["Sb", 0.8743, 0.6284, 0.4073], ["Ga", 0.0061, 0.2517, 0.3589], ["Ga", 0.2526, 0.0052, 0.3595], ["Ga", 0.9991, 0.7483, 0.3592], ["Ga", 0.2479, 0.4989, 0.3601], ["Ga", 0.5038, 0.2497, 0.3594], ["Ga", 0.7501, 0.0008, 0.3573], ["Ga", 0.491, 0.7394, 0.3567], ["Ga", 0.7537, 0.5062, 0.3586], ["Sb", 0.125, 0.125, 0.3137], ["Sb", 0.375, 0.375, 0.3137], ["Sb", 0.125, 0.625, 0.3137], ["Sb", 0.375, 0.875, 0.3137], ["Sb", 0.625, 0.125, 0.3137], ["Sb", 0.875, 0.375, 0.3137], ["Sb", 0.625, 0.625, 0.3137], ["Sb", 0.875, 0.875, 0.3137], ["Ga", 0.0, 0.0, 0.2689], ["Ga", 0.25, 0.25, 0.2689], ["Ga", 0.0, 0.5, 0.2689], ["Ga", 0.25, 0.75, 0.2689], ["Ga", 0.5, 0.0, 0.2689], ["Ga", 0.75, 0.25, 0.2689], ["Ga", 0.5, 0.5, 0.2689], ["Ga", 0.75, 0.75, 0.2689], ["Sb", 0.125, 0.375, 0.2241], ["Sb", 0.375, 0.125, 0.2241], ["Sb", 0.125, 0.875, 0.2241], ["Sb", 0.375, 0.625, 0.2241], ["Sb", 0.625, 0.375, 0.2241], ["Sb", 0.875, 0.125, 0.2241], ["Sb", 0.625, 0.875, 0.2241], ["Sb", 0.875, 0.625, 0.2241], ["Ga", 0.0, 0.25, 0.1793], ["Ga", 0.25, 0.0, 0.1793], ["Ga", 0.0, 0.75, 0.1793], ["Ga", 0.25, 0.5, 0.1793], ["Ga", 0.5, 0.25, 0.1793], ["Ga", 0.75, 0.0, 0.1793], ["Ga", 0.5, 0.75, 0.1793], ["Ga", 0.75, 0.5, 0.1793], ["Sb", 0.125, 0.125, 0.1344], ["Sb", 0.375, 0.375, 0.1344], ["Sb", 0.125, 0.625, 0.1344], ["Sb", 0.375, 0.875, 0.1344], ["Sb", 0.625, 0.125, 0.1344], ["Sb", 0.875, 0.375, 0.1344], ["Sb", 0.625, 0.625, 0.1344], ["Sb", 0.875, 0.875, 0.1344], ["Ga", 0.006, 0.9985, 0.0902], ["Ga", 0.252, 0.246, 0.0939], ["Ga", 0.9906, 0.5077, 0.0885], ["Ga", 0.2443, 0.7529, 0.0879], ["Ga", 0.4971, 0.0017, 0.0893], ["Ga", 0.7475, 0.2592, 0.088], ["Ga", 0.5064, 0.4954, 0.0866], ["Ga", 0.743, 0.7544, 0.09], ["Sb", 0.1177, 0.3571, 0.0517], ["Sb", 0.3661, 0.1259, 0.0476], ["Sb", 0.1277, 0.8843, 0.0409], ["Sb", 0.3658, 0.6196, 0.042], ["Sb", 0.6395, 0.3876, 0.0378], ["Sb", 0.8875, 0.132, 0.0478], ["Sb", 0.6156, 0.8731, 0.0432], ["Sb", 0.8676, 0.6433, 0.0428], ["Ga", 0.0445, 0.2115, 1.0], ["Ga", 0.2599, 0.0083, 0.9943], ["Ga", 0.9661, 0.796, 0.9999], ["Ga", 0.2172, 0.4941, 0.0079], ["Ga", 0.4952, 0.2501, 0.0084], ["Ga", 0.7698, 0.9907, 0.0108], ["Ga", 0.4602, 0.7727, 0.0001], ["Ga", 0.7622, 0.5343, 0.9876], ["O", 0.3724, 0.89, 0.9837], ["O", 0.5217, 0.5989, 0.749], ["Hf", 0.3853, 0.4243, 0.5281], ["O", 0.7732, 0.9146, 0.819], ["Hf", 0.5334, 0.9724, 0.606], ["Hf", 0.1504, 0.078, 0.5231], ["O", 0.1995, 0.4794, 0.699], ["Si", 0.7264, 0.1516, 0.5196], ["O", 0.2292, 0.6239, 0.8689], ["Si", 0.6452, 0.924, 0.5132], ["O", 0.6223, 0.6261, 0.4613], ["O", 0.54, 0.8374, 0.6478], ["Si", 0.1442, 0.548, 0.5049], ["O", 0.3719, 0.2932, 0.8994], ["O", 0.1355, 0.1105, 0.9752], ["Hf", 0.8018, 0.9734, 0.7644], ["O", 0.5053, 0.914, 0.7175], ["Si", 0.2657, 0.5906, 0.6869], ["O", 0.3792, 0.8784, 0.5902], ["O", 0.0365, 0.1363, 0.7979], ["O", 0.3959, 0.8158, 0.7881], ["O", 0.5504, 0.1238, 0.9865], ["O", 0.8496, 0.1994, 0.5228], ["Si", 0.9375, 0.4073, 0.8171], ["O", 0.1147, 0.0379, 0.5839], ["O", 0.8772, 0.1118, 0.6055], ["O", 0.1685, 0.6567, 0.4792], ["O", 0.9665, 0.1304, 0.9165], ["O", 0.1982, 0.8044, 0.8288], ["Hf", 0.4018, 0.8884, 0.925], ["O", 0.3269, 0.532, 0.5769], ["O", 0.4864, 0.4755, 0.922], ["Hf", 0.6121, 0.1176, 0.9352], ["O", 0.9328, 0.305, 0.8464], ["Hf", 0.5193, 0.3635, 0.7113], ["O", 0.924, 0.597, 0.7613], ["O", 0.8378, 0.1336, 0.7546], ["Hf", 0.4073, 0.9025, 0.5294], ["O", 0.7161, 0.6035, 0.7686], ["O", 0.6512, 0.0334, 0.7624], ["O", 0.4166, 0.3305, 0.9728], ["O", 0.7354, 0.0189, 0.5106], ["Si", 0.7126, 0.6294, 0.6017], ["O", 0.0982, 0.0201, 0.8607], ["O", 0.1403, 0.6333, 0.7774], ["O", 0.1864, 0.8431, 0.7302], ["O", 0.843, 0.6946, 0.8226], ["Si", 0.2755, 0.2694, 0.8695], ["O", 0.8263, 0.4776, 0.8158], ["Hf", 0.2621, 0.34, 0.7357], ["O", 0.7532, 0.0721, 0.9647], ["Si", 0.0652, 0.8015, 0.9198], ["O", 0.8933, 0.4812, 0.9712], ["O", 0.4725, 0.7393, 0.9459], ["O", 0.3447, 0.8075, 0.6813], ["O", 0.1639, 0.2245, 0.8938], ["O", 0.6098, 0.7781, 0.8827], ["O", 0.4597, 0.7501, 0.526], ["O", 0.4171, 0.9983, 0.6546], ["Hf", 0.0091, 0.2831, 0.8965], ["O", 0.3583, 0.2203, 0.6123], ["O", 0.1126, 0.2882, 0.7122], ["Hf", 0.3993, 0.1647, 0.6626], ["O", 0.5477, 0.4263, 0.6618], ["O", 0.032, 0.478, 0.4926], ["O", 0.6841, 0.8075, 0.4942], ["O", 0.1513, 0.5173, 0.622], ["Hf", 0.0206, 0.1624, 0.5973], ["O", 0.5499, 0.1386, 0.6236], ["O", 0.1705, 0.8915, 0.6499], ["O", 0.8691, 0.9052, 0.9803], ["O", 0.8816, 0.3538, 0.4631], ["O", 0.5456, 0.9242, 0.8325], ["O", 0.3728, 0.7955, 0.8739], ["Si", 0.2117, 0.8147, 0.6849], ["Hf", 0.2439, 0.7591, 0.7752], ["O", 0.2105, 0.7208, 0.5928], ["O", 0.037, 0.4903, 0.8248], ["O", 0.3662, 0.312, 0.6911], ["Hf", 0.5067, 0.939, 0.7747], ["O", 0.5285, 0.1947, 0.7029], ["O", 0.5707, 0.2688, 0.9219], ["O", 0.6508, 0.7275, 0.7077], ["O", 0.5816, 0.6056, 0.608], ["Hf", 0.6774, 0.1753, 0.7275], ["Hf", 0.9828, 0.2049, 0.7521], ["O", 0.2492, 0.1253, 0.6856], ["O", 0.5315, 0.9807, 0.9147], ["O", 0.4066, 0.3778, 0.4662], ["O", 0.1987, 0.8043, 0.9109], ["Si", 0.2432, 0.753, 0.869], ["O", 0.1223, 0.5765, 0.5503], ["Si", 0.2972, 0.1134, 0.7974], ["Hf", 0.5038, 0.7498, 0.8345], ["Hf", 0.4683, 0.5016, 0.6192], ["O", 0.1159, 0.5087, 0.9706], ["O", 0.9895, 0.4807, 0.6945], ["O", 0.9527, 0.3713, 0.6191], ["O", 0.0129, 0.4406, 0.9068], ["O", 0.2055, 0.016, 0.7952], ["O", 0.5281, 0.6076, 0.8567], ["O", 0.7885, 0.5256, 0.614], ["O", 0.3606, 0.568, 0.6568], ["Hf", 0.9103, 0.8251, 0.8416], ["O", 0.4874, 0.3863, 0.5776], ["O", 0.224, 0.1672, 0.4857], ["O", 0.6732, 0.213, 0.4823], ["Si", 0.4473, 0.8853, 0.6774], ["O", 0.2672, 0.2115, 0.7683], ["Hf", 0.5908, 0.6642, 0.5182], ["O", 0.6871, 0.9775, 0.6317], ["O", 0.0168, 0.7644, 0.8785], ["O", 0.7305, 0.061, 0.8938], ["Hf", 0.0742, 0.4121, 0.6554], ["Si", 0.4003, 0.565, 0.7598], ["O", 0.3514, 0.869, 0.4686], ["O", 0.0584, 0.2262, 0.5448], ["O", 0.1772, 0.6861, 0.6787], ["O", 0.7507, 0.7324, 0.6286], ["Hf", 0.7014, 0.837, 0.6677], ["O", 0.7509, 0.1696, 0.6787], ["Si", 0.8322, 0.4063, 0.6011], ["Si", 0.0833, 0.0196, 0.8141], ["O", 0.6824, 0.591, 0.9481], ["Hf", 0.8654, 0.0018, 0.9282], ["O", 0.5072, 0.5213, 0.5075], ["Hf", 0.2206, 0.8799, 0.5939], ["Si", 0.0085, 0.4473, 0.9542], ["Si", 0.129, 0.1706, 0.6865], ["O", 0.1838, 0.4316, 0.7732], ["O", 0.598, 0.8987, 0.5566], ["O", 0.5317, 0.9643, 0.4909], ["O", 0.0966, 0.2277, 0.6444], ["O", 0.3045, 0.1657, 0.8415], ["Hf", 0.5576, 0.6201, 0.9144], ["O", 0.7151, 0.6494, 0.5549], ["O", 0.654, 0.1667, 0.5592], ["O", 0.8588, 0.4112, 0.5541], ["Hf", 0.7262, 0.1526, 0.6222], ["O", 0.5999, 0.7757, 0.7829], ["O", 0.6538, 0.3262, 0.741], ["O", 0.0278, 0.733, 0.9568], ["Hf", 0.9431, 0.3289, 0.5182], ["O", 0.3198, 0.6311, 0.7296], ["O", 0.4502, 0.0515, 0.5596], ["O", 0.4111, 0.0626, 0.784], ["O", 0.2814, 0.0059, 0.933], ["O", 0.7903, 0.9026, 0.7146], ["Hf", 0.1334, 0.0598, 0.9162], ["O", 0.0142, 0.3093, 0.9592], ["O", 0.9651, 0.364, 0.7713], ["O", 0.0338, 0.1051, 0.7086], ["Hf", 0.197, 0.5207, 0.8251], ["Hf", 0.0512, 0.5134, 0.7474], ["O", 0.2413, 0.4605, 0.5041], ["O", 0.7481, 0.3119, 0.6124], ["Si", 0.827, 0.5942, 0.7925], ["O", 0.9891, 0.929, 0.8019], ["O", 0.2402, 0.3787, 0.848], ["O", 0.2419, 0.9387, 0.5352], ["O", 0.3476, 0.6008, 0.801], ["Hf", 0.6712, 0.9236, 0.8686], ["O", 0.035, 0.0184, 0.4922], ["Si", 0.2065, 0.5885, 0.5867], ["O", 0.8313, 0.879, 0.8904], ["O", 0.403, 0.434, 0.7507], ["Si", 0.6258, 0.6821, 0.7501], ["Hf", 0.4762, 0.213, 0.5716], ["O", 0.3832, 0.2632, 0.5282], ["Si", 0.4633, 0.347, 0.9288], ["O", 0.0332, 0.9308, 0.9289]]}, "definitions": "The barrier for holes is the channel's valence edge less the insulator's, and that for electrons is the insulator's conduction edge less the channel's. By our own rule, the glass's valence edge passes over one filled level for every 20 anions, which in oxides usually puts it 0.2 to 0.7 eV under the highest, and with nitrogen can put it further. Its conduction edge passes over up to as many empty levels that are spread over fewer than ten atoms.", "run_times": ["r²SCAN and HSE06 on the channel's crystal in our DFT code (8 atoms): 64 s on 16 vCPUs (AMD EPYC).", "melt, quench and vibrations of the glass with PET-MAD, 6 runs (105 atoms): 1,187 to 1,259 s each on 4 vCPUs (Intel Xeon).", "r²SCAN relaxation of the glass in our DFT code, 6 runs (105 atoms): 178 to 429 s each on 16 vCPUs (AMD EPYC, Intel Xeon).", "levels of the glass in our DFT code, once with HSE06 and twice with dielectric-dependent PBE0, 6 runs (105 atoms): 356 to 573 s each on 16 vCPUs (AMD EPYC, Intel Xeon).", "melt and quench of the insulator on the channel with PET-MAD, 10 runs (259 atoms): 1,084 to 1,282 s each on 16 vCPUs (AMD EPYC).", "r²SCAN relaxation of the stack in our DFT code, 10 runs (259 atoms): 357 to 1,014 s each on 16 vCPUs (AMD EPYC, Intel Xeon)."]}